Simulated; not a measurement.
{"formula": "Ba2BiIrO6", "space_group": "P-1", "property": "orbital make-up of the electronic states", "method": {"name": "r²SCAN, with Löwdin's projections of the states", "program": "our DFT code", "known_error": "In our tests on 61 crystals, our DFT code and VASP agreed within 0.05 eV on a centre and 1 point on a share nine times in ten, but another choice of orbitals often changes a share by 10 to 60% of itself, and typically moves a centre by 0.1 eV, or by 0.3 for an early metal's d and 0.7 for a metal's p."}, "notes": ["Our DFT code projects the states on free atoms' orbitals, made orthogonal by Löwdin's method, and our own script averages over energy, so counts and shares are approximate.", "A shell's centre is the mean energy of the middle 80% of its filled states, over all its element's atoms, and its marks are the means around their 10% and 90% points. Its count includes its share of the bonds, so a formally empty shell has one too.", "What a shell has below the lowest energy that is counted, as in the 2s bands of N, O and F, is left out, so its count can be short.", "Energies are from the valence-band top, and states are counted down to −12 eV, or −17 for Ba 5p and Bi 6s. A shell may have gaps between its marks, so its centre is a mean and needn't be a level. Weight in a distant band can pull a mark far out, and the centre too.", "The shares of the highest filled and the lowest empty state are means over any states that are degenerate with them. Those within 0.3 eV can differ, since a flatter band nearby can outweigh that state.", "The rest of the states lies in shells that aren't named, such as most elements' outer s, or in no orbital, as between the atoms. Most metals' empty p shells aren't projected on, so their neighbours' counts and shares take in part of that weight.", "The empty d shell of Ba is projected on for the shares, and not for the counts.", "The d shell of Ba is wide enough to take in part of the neighbours' states, so its weight in the filled states can be too high.", "These states are calculated without spin–orbit coupling, which would split Ba 5p, Bi 6p and Ir 5d, and could mix or swap the make-up of the band edges.", "The remaining notes are on the crystal's structure and ground state.", "The crystal's structure is within 0.1 Å of space group R-3.", "The ground state's two gaps alone don't show whether spin–orbit coupling has inverted the bands.", "The magnetic orders were compared without spin–orbit coupling, which is strong on Ir, and can change which is lowest.", "r²SCAN can choose the wrong magnetic order, or give one to a crystal that really has none."], "caution": "The crystal's structure or ground state is in some doubt; see the notes after the results.", "structure": {"cell": {"a": 5.953, "b": 5.959, "c": 5.962, "alpha": 60.95, "beta": 60.95, "gamma": 60.96}, "sites": [["Ba", "2i", 0.2514, 0.2514, 0.2515], ["Bi", "1a", 0, 0, 0], ["Ir", "1h", 0.5, 0.5, 0.5], ["O", "2i", 0.2287, 0.3105, 0.7302], ["O", "2i", 0.2651, 0.7761, 0.687], ["O", "2i", 0.3132, 0.7272, 0.2241]], "relaxed_in": "r²SCAN", "starting_structure": "a calculated one from the Materials Project"}, "values": {"filled_shells": {"Ba 5p": {"electrons_per_atom": 5.9, "centre_eV": -12.19, "lower_mark_eV": -12.4, "upper_mark_eV": -11.5}, "Bi 6s": {"electrons_per_atom": 1.7, "centre_eV": -8.83, "lower_mark_eV": -11.0, "upper_mark_eV": -1.4}, "Bi 6p": {"electrons_per_atom": 1.2, "centre_eV": -5.39, "lower_mark_eV": -7.1, "upper_mark_eV": -2.4}, "Ir 5d": {"electrons_per_atom": 6.3, "centre_eV": -4.38, "lower_mark_eV": -6.8, "upper_mark_eV": -0.4}, "O 2p": {"electrons_per_atom": 5.0, "centre_eV": -3.46, "lower_mark_eV": -6.4, "upper_mark_eV": -1.5}}, "shares_within_0.3_eV_of_the_valence_band_top_percent": {"Ir 5d": 53, "O 2p": 39, "Ba 5d": 4, "Bi 6p": 1, "the rest": 3}, "shares_within_0.3_eV_of_the_conduction_band_bottom_percent": {"Ir 5d": 55, "O 2p": 37, "Ba 5d": 3, "Bi 6p": 1, "the rest": 3}, "shares_of_the_highest_filled_state_percent": {"Ir 5d": 52, "O 2p": 41, "Ba 5d": 4, "the rest": 2}, "shares_of_the_lowest_empty_state_percent": {"Ir 5d": 55, "O 2p": 34, "Bi 6p": 3, "Ba 5d": 2, "the rest": 5}}, "ground_state": {"method": "r²SCAN", "program": "our DFT code", "energy_above_hull_meV_per_atom": 20, "magnetic_order": "antiferromagnetic"}, "notes_on_the_results": {"notes": ["The highest energy at which Ba 5p holds most of the states is −12.01 eV, and the next band begins 0.70 eV above that.", "The remaining notes are on the crystal's structure and ground state.", "Without a U, the gap in r²SCAN of a compound with moments on an open d shell can be several times too narrow."]}, "run_times": {"this_property": ["Our DFT code, r²SCAN single point with density of states, 2 runs (20 atoms, 108 k-points, 726-point k-mesh for the density of states, spin-polarised): 2.3 to 3.0 min each on 16 vCPUs (AMD EPYC).", "Of these, the runs added for the analysis of the shells used 48 vCPU-minutes.", "Of these, the runs added for the analysis of the band edges used 37 vCPU-minutes."]}}